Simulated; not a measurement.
{"formula": "K2CdGe2O6", "space_group": "C222_1", "property": "refractive index and optical absorption", "method": {"name": "r²SCAN by independent particles, moved to HSE06's gap, without excitons, local fields, phonons or spin–orbit coupling", "program": "dft", "known_error": "In our tests on 54 crystals with direct gaps over 1.2 eV, it missed the refractive index measured below the gap by 3% on average, while Abbe numbers were about a quarter too high, and absorption near the edge was often only half the measured."}, "notes": ["The remaining notes are on the crystal's structure and ground state.", "The gap in r²SCAN is typically 20 to 30% too narrow, by our tests."], "structure": {"cell": {"a": 6.478, "b": 10.365, "c": 10.936}, "sites": [["K", "8c", 0.0993, 0.166, 0.0833], ["Cd", "4b", 0, 0.7874, 0.25], ["Ge", "8c", 0.1525, 0.4951, 0.137], ["O", "4a", 0.4955, 0, 0], ["O", "4b", 0, 0.4147, 0.25], ["O", "8c", 0.1423, 0.1068, 0.6038], ["O", "8c", 0.2263, 0.3537, 0.8136]], "relaxed_in": "r²SCAN", "starting_structure": "a guess, made by putting other elements into another crystal's structure, and relaxing or resizing it with learned potentials"}, "values": {"refractive_index_at_long_wavelengths": 1.67, "electronic_permittivity": 2.77, "refractive_index_at_589_nm": 1.69, "refractive_index_at_589_nm_by_polarisation": {"along a": 1.69, "along b": 1.7, "along c": 1.69}, "birefringence_at_long_wavelengths": 0.011, "birefringence_at_589_nm": 0.011, "abbe_number": 36, "onset_of_direct_absorption_at_1_per_μm_eV": 4.3, "onset_above_band_gap_eV": 0.09, "onset_of_direct_absorption_at_10_per_μm_eV": 5.3, "direct_absorption_at_589_nm_per_μm": 0, "efficiency_of_an_ideal_solar_cell_0.5_μm_thick_by_direct_absorption_percent": 0.0}, "ground_state": {"method": "r²SCAN", "program": "dft", "energy_above_hull_meV_per_atom": 2, "magnetic_order": "none"}, "notes_on_the_results": {"notes": ["Every transition is moved up by 1.09 eV, which makes the least direct gap 4.22 eV, as in HSE06. That is also its band gap.", "The transition across r²SCAN's least direct gap, at Γ, is allowed: its Kane energy 2|p|²/m is 1.00 eV, as a mean over polarisations (0.00 along a, 0.00 along b and 3.0 along c).", "Some polarisation reaches 1 per μm at 4.23 eV, and at 4.58 eV all of them do, a spread of 0.35 eV. By axis, it is first reached at 4.58 eV along a, 4.48 eV along b and 4.23 eV along c.", "Up to 11 eV, the mean ε₂, smoothed by 0.1 eV, has a peak of 1.5 at 6.4 eV.", "The onsets share the error of HSE06's gap. In our tests on crystals other than halides to which it gave 4 to 6 eV, HSE06 missed 14 measured band gaps by 0.4 eV on average, nearly always too narrow, and 28 edges of absorption by as much, either way."]}, "run_times": {"this_property": ["HSE06 single point with band energies (22 atoms, 18 k-points, bands at 4 k-points): 28 s on 16 vCPUs (Intel Xeon).", "r²SCAN single point with independent-particle optics (22 atoms, 48 k-points, 24-point k-mesh for the optics, 177 bands, k·p interpolation between the k-points): 2.0 min on 4 vCPUs (Intel Xeon).", "r²SCAN single point with independent-particle optics (22 atoms, 48 k-points, 1 k-point for the optics, 37 empty bands): 54 s on 4 vCPUs (Intel Xeon).", "Together these used 19 vCPU-minutes."]}}